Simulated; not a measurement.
{"formula": "NiPd8Au2", "space_group": "P-1", "property": "relaxed structure and formation energy", "method": {"name": "r²SCAN", "program": "dft", "known_error": "On magnetic metals in our tests, it missed measured formation enthalpies by 0.08 eV per atom and volumes by 2% on average. Its competing phases and elements may have used any of our builds. Put on one zero, their energies agreed within 0.13 meV per atom in nine of ten, but about one magnetic run in fifty ended in another state."}, "notes": ["A learned potential took the relaxation's first steps, and DFT finished it. No distortion of lower symmetry was looked for, except any that an order of spins or orbitals brings, so the crystal may be unstable against one.", "The values with spin–orbit coupling rest on a further run, with no atom moved and the spins started along c. All the others leave it out.", "The hull is built from a list of measured and predicted phases of these elements, in the same method. Most of those were relaxed by a learned potential and then loosely by DFT, which in a few left the potential's cell as it was.", "In our tests the cohesive energies of 22 transition metals missed by 0.4 eV per atom on average, and a compound carries its elements' errors in proportion.", "The states at the Fermi level are averaged over about 0.1 eV.", "A label such as Pd1 counts that element's sites, in the structure's order.", "The formation energy is relative to ferromagnetic fcc Ni, fcc Pd (ferromagnetic in r²SCAN, unlike the real metal; the moments lower that metal by about 10 meV per Pd atom) and fcc Au.", "Our list of phases has no other structure of this formula, so none was compared.", "r²SCAN can give a metal moments that are too large, or that the real one lacks, and can choose the wrong order."], "values": {"formation_energy_eV_per_atom": -0.029, "energy_above_hull_meV_per_atom": 19, "cohesive_energy_eV_per_atom": 4.06, "band_gap_eV": 0.0, "states_at_fermi_level_per_eV_per_atom": 0.87, "unenhanced_sommerfeld_coefficient_mJ_per_K2_per_mol_of_atoms": 2.04, "density_g_per_cm3": 13.01, "volume_Å3_per_atom": 15.13, "magnetic_order": "ferromagnetic", "kind_of_order_is_decided_in_this_method": true, "net_moment_μB_per_formula_unit": 3.18, "formation_energy_with_spin_orbit_eV_per_atom": -0.035, "band_gap_with_spin_orbit_eV": 0.0, "states_at_fermi_level_with_spin_orbit_per_eV_per_atom": 0.91, "dimensions_of_bonding": 3, "is_polar": false, "nearest_neighbours_Å": {"Pd–Pd": 2.69, "Ni–Pd": 2.7, "Pd–Au": 2.75}, "neighbours": {"Ni": "10 Pd at 2.70 to 2.78 Å and 2 Au at 2.75 Å [cuboctahedron]", "Pd1": "8 Pd at 2.69 to 2.81 Å, 2 Ni at 2.73 and 2.78 Å and 2 Au at 2.76 and 2.81 Å [cuboctahedron]", "Pd2": "1 Ni at 2.70 Å, 8 Pd at 2.73 to 2.87 Å and 3 Au (1 at 2.75, 1 at 2.80 and 1 at 2.83 Å) [cuboctahedron]", "Pd3": "9 Pd at 2.75 to 2.83 Å and 3 Au (1 at 2.78 and 2 at 2.79 Å) [cuboctahedron]", "Pd4": "7 Pd (3 at 2.73, 2 at 2.79 and 2 at 2.80 Å), 3 Au (2 at 2.76 and 1 at 2.80 Å) and 2 Ni at 2.76 and 2.78 Å [cuboctahedron]", "Au": "11 Pd at 2.75 to 2.83 Å and 1 Ni at 2.75 Å [cuboctahedron]"}, "shortest_distances_of_other_pairs_Å": {"Au–Au": 3.95}, "lowest_mixture_of_other_formulas": [{"formula": "Pd3Au", "space_group": "Pm-3m", "share_of_atoms": 0.545, "formation_energy_eV_per_atom": -0.055, "structure_is_from": "the Materials Project"}, {"formula": "NiPd3", "space_group": "P4/mmm", "share_of_atoms": 0.364, "formation_energy_eV_per_atom": -0.023, "structure_is_by_analogy": true}, {"formula": "PdAu", "space_group": "I4_1/amd", "share_of_atoms": 0.091, "formation_energy_eV_per_atom": -0.111, "structure_is_from": "our own calculations"}], "energy_above_that_mixture_meV_per_atom": 19}, "structure": {"cell": {"a": 4.824, "b": 4.809, "c": 7.313, "alpha": 83.86, "beta": 90.04, "gamma": 80.63}, "sites": [["Ni", "1a", 0, 0, 0], ["Pd", "2i", 0.0912, 0.4507, 0.176], ["Pd", "2i", 0.1794, 0.9073, 0.3546], ["Pd", "2i", 0.2696, 0.3656, 0.5434], ["Pd", "2i", 0.4536, 0.2684, 0.9105], ["Au", "2i", 0.3591, 0.8188, 0.7284]], "relaxed_in": "r²SCAN", "before_relaxation": {"source": "a calculated one from the Alexandria database", "space_group": "P-1", "cell": {"a": 4.865, "b": 4.868, "c": 7.393, "alpha": 83.41, "beta": 89.75, "gamma": 80.45}, "sites": [["Ni", "1a", 0, 0, 0], ["Pd", "2i", 0.0922, 0.4611, 0.1759], ["Pd", "2i", 0.1811, 0.9104, 0.3553], ["Pd", "2i", 0.2694, 0.3647, 0.543], ["Pd", "2i", 0.4518, 0.2662, 0.9109], ["Au", "2i", 0.357, 0.8163, 0.7293]]}}, "run_times": {"relaxation_and_ground_state": ["The learned potential PET-OMat, first guess at the structure, which DFT may not use (11 atoms): 9 s on 4 vCPUs (AMD EPYC).", "r²SCAN single point (11 atoms, 60 k-points, spin-polarised): 44 s on 4 vCPUs (AMD EPYC).", "r²SCAN single point, 17 runs: from 14 s (11 atoms, 288 k-points, light settings) to 9.8 min (44 atoms, 144 k-points, spin-polarised) on 16 vCPUs (AMD EPYC), summing to 30 min.", "r²SCAN relaxation, 2 runs (spin-polarised): 2.1 min (11 atoms, 240 k-points, 9 steps) and 3.1 min (22 atoms, 288 k-points, 4 steps) on 16 vCPUs (AMD EPYC).", "r²SCAN single point with band energies, 2 runs (11 atoms, 576 k-points, spin-polarised): 96 s (bands at 355 k-points) and 2.0 min (bands at 354 k-points) on 16 vCPUs (AMD EPYC).", "r²SCAN single point with density of states (11 atoms, 120 k-points, 960-point k-mesh for the density of states, spin-polarised): 62 s on 16 vCPUs (AMD EPYC).", "r²SCAN+SOC single point with density of states (11 atoms, 120 k-points, 960-point k-mesh for the density of states): 2.8 min on 16 vCPUs (AMD EPYC).", "Together these used 11 vCPU-hours."]}}